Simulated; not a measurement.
{"formula": "Zr2Pt2AlBi", "space_group": "I-42d", "property": "elastic stiffness", "method": {"name": "r²SCAN, from the stresses under strains of about 1% with the atoms relaxed, at 0 K", "program": "dft", "known_error": "In our tests of r²SCAN on semiconductors and insulators without moments, the bulk modulus was typically 6% from the measured one (167 crystals), and the shear modulus 4%, mostly too high (57)."}, "notes": ["The constants are the independent ones, in Voigt's notation, with x along a and y in the plane of a and b.", "The first three moduli are a polycrystal's, as Hill's means of Reuss's and Voigt's bounds, and they give the sound speeds and the Debye temperature. The hydrostatic bulk modulus is a single crystal's, in the limit of zero pressure. The minimum conductivity is Cahill's estimate of what vibrations alone would carry in the same solid fully disordered, at high temperature, and isn't the crystal's.", "An elastically stable crystal can still have unstable vibrations.", "The values leave out spin–orbit coupling.", "The remaining notes are on the crystal's structure and ground state.", "In an intermetallic compound, boride, carbide or silicide of a transition metal, the gap in r²SCAN can be too wide as well as too narrow.", "With spin–orbit coupling a gap in r²SCAN is usually too narrow, so it needn't be nearer the real one than the gap without."], "values": {"bulk_modulus_GPa": 135, "shear_modulus_GPa": 61.9, "young_modulus_GPa": 161, "poisson_ratio": 0.3, "elastically_stable": true, "elastic_constants_GPa": {"C11": 208, "C12": 101, "C13": 97.2, "C33": 207, "C44": 67.5, "C66": 66.7}, "density_g_per_cm3": 10.4, "hydrostatic_bulk_modulus_GPa": 135, "bulk_modulus_bounds_GPa": [135, 135], "shear_modulus_bounds_GPa": [61.5, 62.2], "universal_anisotropy_index": 0.05, "bulk_over_shear_modulus": 2.18, "young_moduli_along_x_y_z_GPa": [143, 143, 146], "linear_compressibilities_along_x_y_z_per_TPa": [2.44, 2.44, 2.54], "longitudinal_sound_speed_km_per_s": 4.56, "transverse_sound_speed_km_per_s": 2.44, "mean_sound_speed_km_per_s": 2.72, "debye_temperature_K": 291, "minimum_lattice_thermal_conductivity_W_per_m_K": 0.68}, "structure": {"cell": {"a": 6.366, "c": 12.704}, "sites": [["Zr", "8c", 0, 0, 0.2454], ["Pt", "8d", 0.2289, 0.25, 0.125], ["Al", "4a", 0, 0, 0], ["Bi", "4b", 0, 0, 0.5]], "relaxed_in": "r²SCAN", "starting_structure": "a calculated one from the Open Quantum Materials Database"}, "ground_state": {"method": "r²SCAN", "program": "dft", "energy_above_hull_meV_per_atom": 0, "magnetic_order": "none"}, "run_times": {"this_property": ["r²SCAN relaxation in a fixed cell for the elastic constants, 4 runs (12 atoms, 75 k-points, 4 steps): 18 to 21 s each on 16 vCPUs (AMD EPYC), summing to 79 s."]}}